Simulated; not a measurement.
{"formula": "Nb2Co3Zn", "space_group": "P6_3/mmc", "property": "magnetocrystalline anisotropy and orbital moments", "method": {"name": "r²SCAN with spin–orbit coupling, in the projected form, by second variation, summed by tetrahedra, without the spins' canting", "program": "dft", "known_error": "On 20 ferromagnetic metals in our tests, given their measured structures and orders, it had the measured easy direction for 16 and the anisotropy constant within a factor of two for 10, but another order can reverse its sign. r²SCAN has no unique form for spins that can tilt. On 60 random magnets with small cells, in the DFT code but with smearing, older PAW data and coarser k-meshes, the spin–orbit part in its multicollinear form, which we trust less, differed from the projected form's by a median of 21%, and had the other sign for 6."}, "notes": ["The anisotropy is for 0 K, and includes the dipolar energy. We haven't tested the orbital moments against measurements.", "The remaining notes are on the crystal's structure and ground state.", "r²SCAN puts the magnetic metals Cr, Fe and Co too low in energy beside many of their compounds, so one that has been made can seem unstable, most of all where that element is among its competing phases.", "r²SCAN can give a metal moments that are too large, or that the real one lacks, and can choose the wrong order."], "values": {"anisotropy_constant_MJ_per_m3": -1.47, "anisotropy_energy_meV_per_magnetic_atom": -0.25, "easy_plane_at_right_angles_to": "c", "direction_is_clear_of_the_k_point_error": true, "field_that_turns_it_out_of_the_plane_T": 4.0, "spin_magnetisation_T": 0.93, "orbital_moments_μB": {"spins along c": {"Nb": -0.011, "Co": 0.079}, "spins along a": {"Nb": 0.0, "Co": 0.09}}}, "structure": {"cell": {"a": 4.815, "c": 8.112}, "sites": [["Nb", "4f", "1/3", "2/3", 0.068], ["Co", "6h", 0.8283, 0.6566, 0.25], ["Zn", "2a", 0, 0, 0]], "relaxed_in": "r²SCAN", "starting_structure": "a calculated one from the Alexandria database"}, "ground_state": {"method": "r²SCAN", "program": "dft", "energy_above_hull_meV_per_atom": 68, "magnetic_order": "ferromagnetic"}, "notes_on_the_results": {"notes": ["Spin–orbit coupling is added to the collinear state by second variation. In r²SCAN the spin moments within atomic spheres are Nb 0.45, Co 1.89 μB. The magnetic atoms are taken to be those of Co.", "The spins lie in the plane at right angles to c. Along c they cost 0.250 meV per magnetic atom more, so K = −1.47 MJ/m³, to within about 0.07 from the k-points and how they are summed.", "In meV per magnetic atom, the energy along a less that along c is made of −0.247 from spin–orbit coupling in second variation with smearing, +0.024 from removing the smearing and −0.026 from the dipolar fields between the atoms (without a sample's shape). Half the change in each element's spin–orbit energy is Nb −0.170, Co −0.083, Zn +0.007. That splits what two elements cause together equally between them, and would add up to the first part if second order were exact.", "Orbital moments are means over a site's atoms, projected on orthogonalised (Löwdin) atomic orbitals, in second variation, and positive where parallel to the atom's spin.", "As a magnet it has no easy axis, and so no magnetic hardness.", "The dipolar part is summed over the spin density of the run without spin–orbit coupling. It leaves out each atom's field on itself, taking an atom to be all the points that lie nearest to it. With touching spheres as the atoms, it would be −0.025 meV per magnetic atom, in place of −0.026.", "In its projected form, r²SCAN sees the spin density only along the direction that is being tested, so a tilt of the spins away from that direction has no exchange field. Symmetry lets the spins cant when they lie along some of these directions. The projected form leaves out the energy of that canting, which can exceed the whole anisotropy, and reverse its sign.", "The finest k-mesh has 2,560 points. The directions' energies are summed on it by tetrahedra, which have no smearing but converge more slowly with the k-mesh. The density, the spin and orbital moments and the elements' shares have a Gaussian smearing of 0.1 eV. The PAW data and the cutoff, of 561 eV, are the defaults of the DFT code."]}, "run_times": {"this_property": ["r²SCAN single point (12 atoms, 320 k-points, spin-polarised): 35 s on 4 vCPUs (Intel Xeon).", "NumPy and SciPy, dipolar sum over the spin density: 9 s on 4 vCPUs (Intel Xeon).", "r²SCAN single point with force-theorem magnetic anisotropy, continued from the converged state (12 atoms, 320 k-points, 2,560-point k-mesh for the non-self-consistent bands, spin-polarised): 5.5 min on 4 vCPUs (Intel Xeon).", "Together these used 25 vCPU-minutes."]}}